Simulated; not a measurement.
{"formula": "Ca2Rh4AuSb3", "space_group": "P-4m2", "property": "relaxed structure and formation energy", "method": {"name": "r²SCAN", "program": "dft", "known_error": "On compounds other than oxides and halides in our tests, it missed measured formation enthalpies by 0.06 eV per atom and volumes by 1.6% on average. Its competing phases and elements may have used any of our builds. Put on one zero, their energies agreed within 0.13 meV per atom in nine of ten, but about one magnetic run in fifty ended in another state."}, "notes": ["A learned potential took the relaxation's first steps, and DFT finished it. No distortion of lower symmetry was looked for, except any that an order of spins or orbitals brings, so the crystal may be unstable against one.", "The values with spin–orbit coupling rest on a further run, with no atom moved. All the others leave it out.", "The hull is built from a list of measured and predicted phases of these elements, in the same method. Most of those were relaxed by a learned potential and then loosely by DFT, which in a few left the potential's cell as it was.", "In our tests the cohesive energies of 22 transition metals missed by 0.4 eV per atom on average, and a compound carries its elements' errors in proportion.", "The states at the Fermi level are averaged over about 0.1 eV.", "A label such as Rh1 counts that element's sites, in the structure's order.", "The formation energy is relative to fcc Ca, fcc Rh, fcc Au and rhombohedral Sb.", "Our list of phases has no other structure of this formula, so none was compared."], "values": {"formation_energy_eV_per_atom": -0.666, "energy_above_hull_meV_per_atom": 76, "cohesive_energy_eV_per_atom": 4.36, "band_gap_eV": 0.0, "states_at_fermi_level_per_eV_per_atom": 0.57, "unenhanced_sommerfeld_coefficient_mJ_per_K2_per_mol_of_atoms": 1.33, "density_g_per_cm3": 8.47, "volume_Å3_per_atom": 20.67, "magnetic_order": "none", "formation_energy_with_spin_orbit_eV_per_atom": -0.663, "band_gap_with_spin_orbit_eV": 0.0, "states_at_fermi_level_with_spin_orbit_per_eV_per_atom": 0.57, "dimensions_of_bonding": 3, "is_polar": false, "nearest_neighbours_Å": {"Rh–Sb": 2.51, "Rh–Au": 2.66, "Ca–Rh": 3.25}, "neighbours": {"Ca": "8 Rh (4 at 3.25 and 4 at 3.61 Å), 6 Sb (4 at 3.38 and 2 at 3.40 Å) and 2 Au at 3.40 Å", "Rh1 and Rh2": "4 Sb at 2.61 Å, 4 Rh at 3.06 Å and 4 Ca at 3.61 Å", "Rh3": "3 Sb (1 at 2.51 and 2 at 2.66 Å), 2 Au at 2.66 Å and 4 Ca at 3.25 Å", "Au": "4 Rh at 2.66 Å, 4 Sb at 3.06 Å and 4 Ca at 3.40 Å [distorted cuboctahedron]", "Sb1": "4 Rh at 2.66 Å, 4 Au at 3.06 Å and 4 Ca at 3.40 Å [distorted cuboctahedron]", "Sb2": "5 Rh (1 at 2.51 and 4 at 2.61 Å) and 4 Ca at 3.38 Å"}, "lowest_mixture_of_other_formulas": [{"formula": "Ca4Rh7Sb6", "space_group": "Im-3m", "share_of_atoms": 0.458, "formation_energy_eV_per_atom": -0.829, "structure_is_from": "Alexandria"}, {"formula": "CaRh6Sb4", "space_group": "P-6m2", "share_of_atoms": 0.254, "formation_energy_eV_per_atom": -0.613, "structure_is_by_analogy": true}, {"formula": "CaAu2", "space_group": "Imma", "share_of_atoms": 0.15, "formation_energy_eV_per_atom": -0.763, "structure_is_from": "the Materials Project"}, {"formula": "Ca5Rh19Sb12", "space_group": "P-62m", "share_of_atoms": 0.139, "formation_energy_eV_per_atom": -0.666, "structure_is_by_analogy": true}], "energy_above_that_mixture_meV_per_atom": 76}, "structure": {"cell": {"a": 4.327, "c": 11.038}, "sites": [["Ca", "2g", 0, 0.5, 0.2621], ["Rh", "1a", 0, 0, 0], ["Rh", "1b", 0.5, 0.5, 0], ["Rh", "2g", 0, 0.5, 0.6399], ["Au", "1c", 0.5, 0.5, 0.5], ["Sb", "1d", 0, 0, 0.5], ["Sb", "2g", 0, 0.5, 0.8674]], "relaxed_in": "r²SCAN", "before_relaxation": {"source": "a calculated one from the Alexandria database", "space_group": "P-4m2", "cell": {"a": 4.332, "c": 11.243}, "sites": [["Ca", "2g", 0, 0.5, 0.2633], ["Rh", "1a", 0, 0, 0], ["Rh", "1b", 0.5, 0.5, 0], ["Rh", "2g", 0, 0.5, 0.6429], ["Au", "1c", 0.5, 0.5, 0.5], ["Sb", "1d", 0, 0, 0.5], ["Sb", "2g", 0, 0.5, 0.8678]]}}, "notes_on_the_results": {"notes": ["No lower state came from starting with parallel or opposed spins."]}, "run_times": {"relaxation_and_ground_state": ["The learned potential PET-MAD, first guess at the structure, which DFT may not use (10 atoms): 14 s on 4 vCPUs (AMD EPYC).", "r²SCAN single point, 11 runs: from 11 s (10 atoms, 144 k-points, light settings) to 64 s (10 atoms, 144 k-points, spin-polarised, light settings) on 4 vCPUs, summing to 5.8 min.", "r²SCAN single point (20 atoms, 72 k-points, spin-polarised, light settings): 23 s on 16 vCPUs (AMD EPYC).", "r²SCAN relaxation (10 atoms, 196 k-points, 6 steps): 12 s on 16 vCPUs (AMD EPYC).", "r²SCAN single point with band energies (10 atoms, 256 k-points, bands at 121 k-points): 14 s on 16 vCPUs (AMD EPYC).", "r²SCAN single point with density of states (10 atoms, 147 k-points, 1,176-point k-mesh for the density of states): 17 s on 16 vCPUs (AMD EPYC).", "r²SCAN+SOC single point with density of states (10 atoms, 147 k-points, 1,176-point k-mesh for the density of states): 41 s on 16 vCPUs (AMD EPYC).", "Together these used 53 vCPU-minutes."]}}